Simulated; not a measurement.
{"formula": "Y3ScAl4", "space_group": "P4/mmm", "property": "orbital make-up of the electronic states", "method": {"name": "r²SCAN, with Löwdin's projections of the states", "program": "our DFT code", "known_error": "In our tests on 61 crystals, our DFT code and VASP agreed within 0.05 eV on a centre and 1 point on a share nine times in ten, but another choice of orbitals often changes a share by 10 to 60% of itself, and typically moves a centre by 0.1 eV, or by 0.3 for an early metal's d and 0.7 for a metal's p."}, "notes": ["Our DFT code projects the states on free atoms' orbitals, made orthogonal by Löwdin's method, and our own script averages over energy, so counts and shares are approximate.", "A shell's centre is the mean energy of the middle 80% of its filled states, over all its element's atoms, and its marks are the means around their 10% and 90% points. Its count includes its share of the bonds, so a formally empty shell has one too.", "Energies are from the Fermi level, and states are counted down to −17 eV. A shell may have gaps between its marks, so its centre is a mean and needn't be a level. Weight in a distant band can pull a mark far out, and the centre too.", "Densities of states are of both spins, and are converged to about 5%, except beside narrow peaks and in dips. Those at the Fermi level are averaged over about 0.1 eV, so beside a steep edge they take in its tail.", "The rest of the states lies in shells that aren't named, such as most elements' outer s, or in no orbital, as between the atoms. Most metals' empty p shells aren't projected on, so their neighbours' counts and shares take in part of that weight.", "The d shells of Y and Sc are wide enough to take in part of the neighbours' states, so their weight in the filled states and at the Fermi level can be too high."], "values": {"filled_shells": {"Y 4d": {"electrons_per_atom": 2.3, "centre_eV": -2.14, "lower_mark_eV": -5.2, "upper_mark_eV": -0.4}, "Sc 3d": {"electrons_per_atom": 1.9, "centre_eV": -1.91, "lower_mark_eV": -4.9, "upper_mark_eV": -0.4}, "Al 3p": {"electrons_per_atom": 2.2, "centre_eV": -2.41, "lower_mark_eV": -5.3, "upper_mark_eV": -0.9}}, "states_at_the_fermi_level_per_eV_per_atom": 0.35, "mean_states_per_eV_per_atom_in_ranges_from_the_fermi_level": {"−1.5 to 0 eV": 0.52, "−0.3 to 0 eV": 0.34, "0 to 0.3 eV": 0.41, "0 to 1.5 eV": 0.97}, "shares_at_the_fermi_level_percent": {"Y 4d": 47, "Sc 3d": 20, "Al 3p": 18, "the rest": 16}, "states_at_the_fermi_level_per_eV_per_atom_of_its_element": {"Y 4d": 0.44, "Sc 3d": 0.55, "Al 3p": 0.13}}, "structure": {"cell": {"a": 3.537, "c": 14.27}, "sites": [["Y", "1a", 0, 0, 0], ["Y", "2g", 0, 0, 0.2597], ["Sc", "1b", 0, 0, 0.5], ["Al", "2h", 0.5, 0.5, 0.1302], ["Al", "2h", 0.5, 0.5, 0.3925]], "relaxed_in": "r²SCAN", "starting_structure": "a calculated one from the Alexandria database"}, "ground_state": {"method": "r²SCAN", "program": "our DFT code", "energy_above_hull_meV_per_atom": 42, "magnetic_order": "none"}, "notes_on_the_results": {"notes": ["Within 1.5 eV of the Fermi level the density of states, per eV and atom and averaged over about 0.1 eV, is highest (1.41) at +0.85 eV. Within 1.5 eV of the Fermi level it is lowest (0.30) at +0.05 eV."]}, "run_times": {"this_property": ["Our DFT code, r²SCAN single point with density of states (8 atoms, 300 k-points, 1,805-point k-mesh for the density of states): 9 s on 16 vCPUs (AMD EPYC)."]}}